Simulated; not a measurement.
{"formula": "Zn3BeSe4", "space_group": "I-42m", "property": "spin–orbit splittings at the band edges", "method": {"name": "r²SCAN with spin–orbit coupling", "program": "dft", "known_error": "In our tests on 11 semiconductors with no atom heavier than tellurium, r²SCAN's split-off energies were typically 5% under the measured ones (in Carrier and Wei, arXiv:cond-mat/0403409), while its gaps are usually too narrow, and its spin splittings have had only one test against measurement (Sakano et al., arXiv:1205.3005)."}, "notes": ["The bands, and so the gap, were made self-consistent with spin–orbit coupling, with no atom moved.", "The remaining notes are on the crystal's structure and ground state.", "The gap in r²SCAN is typically 20 to 30% too narrow, by our tests."], "values": {"r²SCAN_gap_without_the_coupling_eV": 2.47, "r²SCAN_gap_with_the_coupling_eV": 2.34, "valence_top_at": "Γ", "conduction_bottom_at": "Γ", "valence_split_off_energy_eV": 0.38, "valence_spin_splitting_meV": 0, "valence_spin_splitting_coefficient_α_eV_Å": "under 0.05", "conduction_spin_splitting_meV": 0, "conduction_spin_splitting_coefficient_α_eV_Å": "under 0.05"}, "structure": {"cell": {"a": 5.542, "c": 11.049}, "sites": [["Zn", "2a", 0, 0, 0], ["Zn", "4d", 0, 0.5, 0.25], ["Be", "2b", 0, 0, 0.5], ["Se", "8i", 0.2342, 0.2342, 0.3815]], "relaxed_in": "r²SCAN", "starting_structure": "a calculated one from the Alexandria database"}, "ground_state": {"method": "r²SCAN", "program": "dft", "energy_above_hull_meV_per_atom": 10, "magnetic_order": "none"}, "notes_on_the_results": {"notes": ["Without the coupling, the valence edge at Γ has three levels within 51 meV. With it, the second pair of levels there lies 32 meV lower than the first, and the third 402 meV lower. That fits one threefold level which the crystal field has split, with a split-off energy of 384 meV, though the levels' orbitals weren't examined.", "Without the coupling, the conduction edge isn't a threefold level that lies clear of the other bands, so it gets no split-off energy.", "Spins at the valence edge: the band's two branches lie within 1 meV of each other. Near Γ they have no splitting that is linear in k, or one with a coefficient under 0.05 eV Å.", "Spins at the conduction edge: the band's two branches lie within 1 meV of each other. Near Γ they have no splitting that is linear in k, or one with a coefficient under 0.05 eV Å."]}, "run_times": {"this_property": ["r²SCAN+SOC single point with band energies (8 atoms, 75 k-points, with a search for the band edges): 90 s on 16 vCPUs (Intel Xeon)."]}}